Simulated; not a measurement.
{"molecule": "SH(OEt)", "what": "The cross section and rate for the ionisation of ethoxohydridosulfur by electrons, with its polarisability, in the gas", "formula": "C2H6OS", "ligands": {"OEt": "ethoxo"}, "about": "Each species is calculated as one molecule in vacuum, in its lowest form found. Molecules are chosen to fill series, and some have never been made.", "series": ["The ions of MH(OEt), in the gas", "The ions of S(OEt)X, in the gas", "The ions of SHX, in the gas", "The ions of SH₂₋ₙ(OEt)ₙ, in the gas"], "method": {"structure": "The lowest form found of the neutral, a singlet, from starts that the learned potential OrbMol-v2 proposed. It was relaxed in ωB97X-D3(BJ), in PySCF.", "cross_section": "The binary-encounter-Bethe (BEB) model of Kim and Rudd (Phys. Rev. A 50, 3954), a formula with no fitted constant, on the binding and kinetic energies of Hartree–Fock orbitals from PySCF 2.15.1. Those are in def2-TZVP. The level with the largest share (95%) of the orbital that ωB97X-D3(BJ)'s ion lacks is moved to ωB97M-V's vertical ionisation energy, as is any that lies above that, and the others keep Hartree–Fock's energies, which are often too deep. The rates depend strongly on those levels, so they're rougher than the peak. It's the total over all the ions that a collision gives, but leaves out excitation followed by autoionisation. Orbitals of like energies are listed together. Atoms beyond Ne have that basis uncontracted, and SBKJC core potentials, after Huo and Kim (Chem. Phys. Lett. 319, 576). Ionisation from those cores is left out.", "on_G₀W₀'s_levels": "The same sum, on ωB97X-D3(BJ)'s orbitals in that basis, with their binding energies from PySCF's G₀W₀ (density-fitted, by analytic continuation), and with no level moved. Each estimates a band of the photoelectron spectrum, without spin–orbit coupling, though beyond about 20 eV a real band often breaks up into satellites. Levels that DFT puts deeper than 40 eV only keep DFT's energies, and are marked so. A level's make-up is Löwdin's, in the free atoms' orbitals.", "dipole_and_polarisability": "ωB97M-V without its VV10 term, in PySCF, with all electrons in x2c-TZVPPall and diffuse functions. The polarisability is the electronic part alone, from the dipole in small static fields."}, "checks_against_measurements": ["On 13 measured peak cross sections of main-group molecules (etchants, CO2 and halides of Si, Ga, Ge and Sn), BEB on Hartree–Fock's levels is off by a mean of 1.54 Å² (20.6%), and it misses the limits that were set beforehand (20% in values, 50% in their differences, and 85% of those with the right sign). Its mean signed error is -9.8%, and its largest is 3.71 Å². Its differences between related molecules are 38% off, and 10 of the 11 that are clearly not zero have the right sign. On those 13, BEB on G₀W₀'s levels is off by 22.7%, and misses the limits too. On 7 more (alcohols, oxides of nitrogen and C2H2), which are too few to judge, the two are off by 12.5% and 20.6%, or 16.1% and 19.5% with a rough value for SiMe4.", "The rates, and the cross sections away from the peak, aren't checked.", "On 240 measured photoelectron bands up to 20 eV, of 50 small closed-shell molecules with no metal (matched in order), G₀W₀ is off by a mean of 0.24 eV (1.6%) and at most 1.0 eV, which passes the limit of 3% that was set beforehand. On 58 measured first bands of closed shells, many with heavy atoms, G₀W₀ is off by a mean of 0.15 eV (1.3%) and at most 0.5 eV, which passes the limit of 3% that was set beforehand. Radicals' aren't checked.", "On 16 measured polarisabilities (of hydrides, halides, three metallocenes and OsO4), ωB97M-V is off by a mean of 0.31 Å³ (3.6%), which passes the limit of 6% that was set beforehand, as do its trends. It had no case like this one, so this counts as unchecked."], "vertical_ionisation_energy_eV": {"ωB97M-V": 9.43, "PBE0-D3(BJ)": 9.3, "r²SCAN-D4": 9.22, "B2GP-PLYP-D3(BJ)": 9.34, "CCSD(T)": 9.47}, "Hartree–Fock_orbitals_[binding_eV,kinetic_eV,electrons]": [[9.9, 25.4, 2, "moved to the ionisation energy"], [12.0, 44.4, 2], [13.4, 38.8, 2], [13.8, 31.8, 2], [14.7, 31.6, 2], [15.6, 30.3, 2], [16.4, 44.5, 2], [17.9, 35.2, 2], [18.5, 33.7, 2], [22.9, 37.8, 2], [25.3, 27.4, 2], [28.2, 34.8, 2], [37.8, 65.0, 2], [306.2, 435.9, 4], [560.3, 794.5, 2]], "BEB_cross_section_Å²": {"10 eV": 0.0979, "12 eV": 0.455, "15 eV": 1.31, "20 eV": 3.43, "30 eV": 6.77, "50 eV": 9.69, "70 eV": 10.4, "100 eV": 10.2, "200 eV": 8.15, "500 eV": 4.81, "1000 eV": 2.92}, "its_peak": {"eV": 77, "Å²": 10.4}, "BEB_rate_coefficient_for_Maxwellian_electrons_m³_per_s": {"kT = 2 eV": {"value": 2.5e-16, "with_the_methods'_highest_and_lowest_ionisation_energies": [2.5e-16, 2.8e-16]}, "kT = 3 eV": {"value": 2e-15, "with_the_methods'_highest_and_lowest_ionisation_energies": [1.9e-15, 2.1e-15]}, "kT = 5 eV": {"value": 1.3e-14, "with_the_methods'_highest_and_lowest_ionisation_energies": [1.3e-14, 1.3e-14]}, "kT = 10 eV": {"value": 6.8e-14, "with_the_methods'_highest_and_lowest_ionisation_energies": [6.8e-14, 6.9e-14]}}, "on_G₀W₀'s_levels": {"G₀W₀_levels_[binding_eV,kinetic_eV,electrons,make-up]": [[9.5, 27.8, 2, "85% S 3p"], [10.9, 50.3, 2, "57% O 2p, 20% H 1s"], [12.5, 42.8, 2, "35% C 2p, 28% O 2p"], [13.2, 30.4, 2, "40% C 2p, 37% H 1s"], [14.0, 32.3, 2, "47% C 2p, 34% H 1s"], [14.6, 28.4, 2, "30% C 2p, 26% S 3p"], [15.0, 43.1, 2, "41% C 2p, 38% O 2p"], [16.6, 32.2, 2, "47% C 2p, 21% O 2p"], [17.2, 34.5, 2, "29% O 2p, 28% C 2p"], [20.6, 38.8, 2, "31% H 1s, 28% C 2s"], [22.3, 30.2, 2, "40% S 3s, 22% H 1s"], [24.9, 34.4, 2, "43% C 2s, 21% H 1s"], [32.2, 64.2, 2, "62% O 2s"], [280.2, 435.5, 4, "99% C 1s", "DFT's"], [523.8, 793.9, 2, "100% O 1s", "DFT's"]], "BEB_cross_section_Å²": {"10 eV": 0.0785, "12 eV": 0.5, "15 eV": 1.55, "20 eV": 4.02, "30 eV": 7.74, "50 eV": 10.8, "70 eV": 11.5, "100 eV": 11.2, "200 eV": 8.91, "500 eV": 5.23, "1000 eV": 3.17}, "its_peak": {"eV": 74, "Å²": 11.5}, "BEB_rate_coefficient_for_Maxwellian_electrons_m³_per_s": {"kT = 2 eV": 2.8e-16, "kT = 3 eV": 2.2e-15, "kT = 5 eV": 1.5e-14, "kT = 10 eV": 7.8e-14}, "agreement": "Its first level, at 9.51 eV, is 1% above ωB97M-V's vertical ionisation energy. Its peak is 11% above that on Hartree–Fock's levels, and its rate at kT = 3 eV is 14% above theirs."}, "in_ωB97M-V": {"dipole_moment_D": 1.74, "mean_polarisability_Å³": 8.06}, "atoms_in_ωB97X-D3(BJ)_Å": "S 0.000 0.000 0.000; H 0.077 0.479 -1.257; C 0.852 3.301 1.904; C 1.128 2.091 1.039; O -0.123 1.428 0.809; H 1.784 3.840 2.096; H 0.154 3.979 1.408; H 0.421 2.998 2.861; H 1.821 1.395 1.525; H 1.560 2.383 0.073", "run_times": ["ωB97X-D3(BJ) relaxations of a neutral species, with its vibrations, and its single points in four functionals and with spin–orbit coupling, and its ions at that structure, its Hartree–Fock orbitals and its dipole in small fields, in PySCF (10 atoms): 322 s on 4 vCPUs (AMD EPYC).", "ωB97X-D3(BJ) single points of a neutral and its cation, with the neutral's Hartree–Fock orbitals and G0W0 levels, in PySCF (10 atoms): 34 s on 4 vCPUs (Intel Xeon)."]}